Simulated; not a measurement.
{"formula": "Ba4Zr3TiO12", "space_group": "I4mm", "property": "barrier to an ion's migration", "of": {"ion": "Ba", "charge": 2, "mechanism": "interstitial", "path": "the easiest"}, "method": {"name": "r²SCAN in a supercell, on paths from nudged elastic bands in the learned potential PET-MAD", "program": "The DFT code, with UPET 0.3.1 and ASE 3.30 for the paths", "known_error": "For insulators' own interstitials we have compared only four barriers with measurements, and plain r²SCAN was 0.2 to 0.4 eV too low for F in three fluorites, and 0.06 for Ag in AgBr."}, "notes": ["The barrier is the least energy, above the lowest form of one isolated interstitial, at which the hops that were found join into an endless path. The energy to make the interstitial, its binding to other defects, and zero-point motion are left out.", "The supercell has 80 atoms and repeats every 11.7 Å, with the crystal's lattice held. The interstitial is made by adding Ba²⁺, against a uniform background charge, so no polaron goes with it.", "The potential's own values, the hops' lengths and the size corrections come from structures that the learned potential PET-MAD relaxed and DFT didn't. The potential was trained on r²SCAN, and has no notion of charge.", "Each energy has its own size correction, for the strain between the defect and its periodic copies, which the potential finds in a cell of 320 atoms.", "The limiting hop is that of DFT's path, and needn't be the one that sets the potential's own barrier.", "Fixed settings of the search for hops, unless a run says otherwise: BFGS relaxes the defect's forms to 0.015 eV/Å or for 150 steps, whichever comes first. A band starts with 5 to 9 images between its ends, and has springs of 1 eV/Å² and the improved tangent. FIRE moves it to 0.3 eV/Å or for 25 steps, and then, with its top image climbing and looser limits for the others, to 0.04 eV/Å or for 80 steps. A band that passes a resting place is split there. A top image that hasn't settled is then moved on its own, by BFGS. A hop is given up if its ends relax to other places, if over 0.12 eV/Å is left on its top image, or if an atom jumps over 2.2 Å between images. In a larger cell BFGS relaxes each form and saddle to 0.01 eV/Å or for 110 steps, with a saddle kept from moving along its band. Any band still running 120 minutes into the search is stopped, and so is any relaxation at 180 minutes.", "Fixed settings of DFT's correction of a hop: it takes up to 10 quasi-Newton steps, which start from the potential's force constants and move no atom over 0.2 Å. They end once the next is predicted to change the energy by under 0.02 eV, or 0.06 after the last that is allowed, and that change is added. A saddle whose first forces reach 0.15 eV/Å (rms) is also tested by a step off it, if any step is left.", "The remaining notes are on the crystal's structure and ground state.", "In a wide-gap oxide of Ti, V, Nb, Ta, Mo or W, the gap in r²SCAN is typically 0 to 15% below the measured edge of absorption, by our tests."], "caution": "Some of these results are doubtful; see the notes after them.", "structure": {"cell": {"a": 8.302, "c": 8.323}, "sites": [["Ba", "8c", 0.2495, 0.2495, 0], ["Zr", "2a", 0, 0, 0.2465], ["Zr", "4b", 0, 0.5, 0.2521], ["Ti", "2a", 0, 0, 0.7446], ["O", "2a", 0, 0, -0.0012], ["O", "2a", 0, 0, 0.5141], ["O", "4b", 0, 0.5, 0.0032], ["O", "8d", 0.2421, 0, 0.7533], ["O", "8d", 0.25, 0, 0.2558]], "relaxed_in": "r²SCAN", "starting_structure": "an ordered model of a disordered alloy, made by putting other elements into a structure from the Materials Project or the Crystallography Open Database and relaxing it with the learned potential PET-OMat"}, "values": {"barrier_eV": 0.11, "path_crosses_the_crystal": "along c", "hops_calculated_in_DFT": [{"between": "form D and form D", "atoms_move_by_Å": [1.56, 1.38, 1.37], "saddle_above_the_lowest_form_eV": 0.11}, {"between": "form A and form C", "atoms_move_by_Å": [1.41, 0.87], "saddle_above_the_lowest_form_eV": 0.14}, {"between": "form B and form C", "length_Å": 1.34, "saddle_above_the_lowest_form_eV": 0.15}], "energy_above_the_lowest_form_eV": {"form A": 0.0, "form B": 0.01, "form C": 0.03, "form D": 0.11}, "size_correction_in_the_barrier_eV": 0.05, "by_the_learned_potential_alone": {"barrier_eV": 0.11, "energies_along_the_limiting_hop_without_size_correction_eV": [0.06, 0.07, 0.07, 0.07, 0.08, 0.08, 0.06], "limiting_hop_bows_by_Å": 0.3}}, "ground_state": {"method": "r²SCAN", "program": "dft", "energy_above_hull_meV_per_atom": 10, "magnetic_order": "none"}, "notes_on_the_results": {"notes": ["As the potential relaxes it, without DFT, the interstitial can rest in several forms. Form A is at (0.00, 0.18, 0.94), with 4 O at 2.28 to 2.61 Å and 1 Ti at 2.73 Å. Form B, which is 0.01 eV higher, is at (0.31, 0.50, 0.07), with 4 O at 2.28 to 2.61 Å and 1 Ti at 2.74 Å. Form C, which is 0.01 eV lower, is a pair of Ba atoms 2.75 Å apart, in place of one on a site of Ba. Form D, which is 0.09 eV higher, is a pair of Ba atoms 2.75 Å apart, in place of one on a site of Ba.", "The limiting hop is nearly flat, with its middle a little below its ends, so the barrier is the interstitial's own energy at those, above its lowest form.", "Where the potential has the limiting hop's saddle, the Ba that moves farthest has 4 O at 2.27 to 2.60 Å, 1 more O at 2.67 Å and 1 Ti at 2.74 Å (of the other atoms the nearest is Ba, at 2.83 Å). If its nearest O at the saddle had stayed where they are in the perfect crystal, they would be 1.64 to 2.67 Å away.", "On the potential's interstitial and saddle, r²SCAN found forces of 0.10 eV/Å (rms). Relaxing them in r²SCAN moved atoms by up to 0.06 Å. That took 1 step for the interstitial and 1 step for the saddle.", "By the potential alone, on structures that it relaxed and with its size corrections, joining hops into one network in the ab plane takes 0.36 eV more than its own easiest path.", "Joining hops into one network in all three directions takes 0.42 eV, by a calculation that rests partly on structures which only the potential relaxed.", "In the supercell the potential has 0.02 eV for the saddle that limits its own easiest path, and on the same structures, with no atom moved, a second potential, PET-OMat, has −0.01 eV.", "The search follows a limited number of forms and hops, and can miss a lower path. Of 27 candidate hops, 15 were followed to a saddle, and 3 of those proved to be several hops in a row."]}, "run_times": {"this_property": ["The learned potential PET-MAD, relaxations and nudged elastic bands for an interstitial's hops (81 atoms, at least 15 paths, minima and saddles relaxed again with 321 atoms): 65 min on 16 vCPUs (AMD EPYC).", "The learned potential PET-MAD, finite-difference Hessian to precondition DFT's steps, 7 runs (81 atoms): 81 s to 1.7 min each on 4 vCPUs, summing to 11 min.", "r²SCAN single point, 14 runs (81 atoms, 1 k-point, charged cell): 21 to 42 s each on 4 vCPUs (AMD EPYC), summing to 6.5 min.", "Together these used 18 vCPU-hours."]}}